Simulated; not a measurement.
{"formula": "Sc5Ir4In", "space_group": "P4/mmm", "property": "optical response and colour of a metal", "method": {"name": "r²SCAN", "program": "dft", "known_error": "In our tests on 21 metals, its reflectance near 633 nm missed the measured one by 4 percentage points in the median, but by 19 to 28 in copper, TiN and AuAl₂, and in an earlier test by 38 in VN."}, "notes": ["The spectrum is that of independent particles, without local fields or spin–orbit coupling. The free electrons' damping isn't calculated, but taken as 0.1 eV. The transitions between bands are smeared by 0.1 eV, and their lifetimes, which would smooth peaks and dips, are left out.", "A reflectance is a flat surface's at normal incidence, and the colour is that of its mirror reflection in daylight. They and ε are means over polarisations. The film is free-standing and has that mean ε, and the sunlight is AM1.5G. The sphere is far smaller than the wavelength, and a value for a range is a mean over photon energy.", "The lowest plasmon is taken as the first energy at which ε₁ rises through zero with an ε₂ under 2, or under 5 if that zero is sharp. The strongest peak of energy loss can lie far higher. Over 8 eV ε₁ often grazes zero, so the plasmon can be many eV wide, and another zero could have counted. Its energy hasn't been tested against measurement."], "structure": {"cell": {"a": 3.151, "c": 18.019}, "sites": [["Sc", "1a", 0, 0, 0], ["Sc", "2g", 0, 0, 0.1836], ["Sc", "2g", 0, 0, 0.3685], ["Ir", "2h", 0.5, 0.5, 0.0921], ["Ir", "2h", 0.5, 0.5, 0.2782], ["In", "1d", 0.5, 0.5, 0.5]], "relaxed_in": "r²SCAN", "starting_structure": "a calculated one from the Alexandria database"}, "values": {"unscreened_plasma_energy_of_free_electrons_eV": 3.77, "least_unscreened_plasma_energy_over_polarisations_eV": 3.66, "polarisation_of_plasmon_and_onset": "none, as they are those of the mean ε", "lowest_plasmon_eV": 12.59, "interband_onset_eV": null, "reflectance_percent": {"450 nm": 38, "550 nm": 48, "633 nm": 57, "650 nm": 59}, "permittivity_at_633_nm": {"ε1": -5.3, "ε2": 14}, "interband_ε2": {"0.5 eV": 42, "0.75 eV": 51, "1 eV": 57, "1.25 eV": 47, "1.5 eV": 29, "2 eV": 13, "3 eV": 11, "5 eV": 16}, "plasmonic_quality_−ε1/ε2_at_633_nm": 0.38, "colour_CIELAB": {"L*": 76, "a*": 4, "b*": 11, "C*": 12}, "sunlight_absorbed_by_an_opaque_piece_percent": 41, "daylight_through_a_10_nm_film_percent": 35, "width_of_hyperbolic_range_eV": 0.0, "absorption_of_a_small_sphere_in_water_um2_per_um3": {"400 to 700 nm": 19, "700 to 1350 nm": 3.9}, "mean_interband_ε2_from_800_to_2500_nm": 47}, "ground_state": {"method": "r²SCAN", "program": "dft", "energy_above_hull_meV_per_atom": 0, "magnetic_order": "none"}, "notes_on_the_results": {"notes": ["The free electrons' plasma energy is 3.77 eV (3.7 across c and 4.0 along c). The mean ε₁ first rises through zero at 0.53 eV, but with an ε₂ of 53 that is too damped to count as a plasmon. The lowest zero that is sharp, or has little loss, is the plasmon at 12.59 eV.", "Up to 8 eV, the mean ε₂ of the transitions between bands has local peaks of 57 at 1.0 eV and 18 at 4.6 eV. It is already over 1 at 0.3 eV, the lowest energy that is looked at, so no onset is given. A clear window, in which it stays under 1 just above the plasmon, is looked for only where the plasmon lies under 5 eV.", "At 633 nm, depending on the polarisation, it reflects 55% across c and 62% along c, a contrast of 8 points by the unrounded values.", "Between 0.5 and 5 eV, a small sphere of it in water absorbs with its most prominent peak at 2.52 eV, where its cross-section for each volume is 23 μm² per μm³ and ε is −0.87 + 7.7i for the polarisation that absorbs most. By 5 eV that cross-section has risen further, to 33. The sphere's plasmon needs ε₁ near −3.5 and a small ε₂.", "From 4.48 eV to 4.83 eV, ε₁ is negative for one polarisation and positive for another, and that is the widest of several such stretches. But to count as hyperbolic it has to be larger in size than ε₂ in both, and no such range is 0.05 eV wide. Within that stretch it comes nearest at 4.70 eV, where ε is −1.5 + 16i across c and 2.0 + 21i along c."]}, "run_times": {"this_property": ["r²SCAN single point with independent-particle optics (10 atoms, 392 k-points, 167 bands, k·p interpolation between the k-points): 2.4 min on 4 vCPUs (AMD EPYC)."]}}